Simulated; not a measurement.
{"formula": "Cs8Ga5H15", "space_group": "Fd-3", "property": "band gap", "method": {"name": "HSE06, without phonons or spin–orbit coupling, but for the values that name the coupling", "program": "dft", "known_error": "In our tests on 150 semiconductors to which it gave 1 to 4 eV, HSE06 missed the measured gap by 0.3 eV on average, and was up to about 1 eV too narrow in ionic ones."}, "notes": ["HSE06's band edges were sought on its k-mesh, at points where the ground state's bands lie at or near their edges, and where its own levels pointed to a narrower gap. So a place that symmetry doesn't fix is usually taken from those bands, and is only rough.", "Coordinates of k are in the reciprocal axes of the conventional cell."], "structure": {"origin_choice": 2, "cell": {"a": 17.268}, "sites": [["Cs", "16c", 0, 0, 0], ["Cs", "48f", 0.4496, 0.125, 0.125], ["Ga", "8a", 0.125, 0.125, 0.125], ["Ga", "32e", 0.2082, 0.2082, 0.2082], ["H", "8b", 0.625, 0.625, 0.625], ["H", "16d", 0.5, 0.5, 0.5], ["H", "96g", 0.0451, 0.0572, 0.3015]], "relaxed_in": "r²SCAN", "starting_structure": "a measured one, of the deuterated compound, from the Crystallography Open Database"}, "values": {"band_gap_eV": 3.42, "gap_type": "indirect, but nearly direct", "valence_top_at": "Γ", "conduction_bottom_at": "near k = (0.67, 0, 0)", "least_direct_gap_eV": 3.44, "least_direct_gap_at": "near k = (0.67, 0, 0)", "band_gap_with_spin_orbit_eV": 3.41}, "ground_state": {"method": "r²SCAN", "program": "dft", "energy_above_hull_meV_per_atom": 0, "band_gap_eV": 3.03, "magnetic_order": "none"}, "notes_on_the_results": {"notes": ["At their nearest, the two edges' k-points lie 0.24 Å⁻¹ apart.", "The gap with spin–orbit coupling is HSE06's, less the 0.01 eV that the coupling takes from the gap in r²SCAN on this structure."]}, "run_times": {"this_property": ["HSE06 single point with band energies (56 atoms, 2×2×2 k-mesh, bands at 2 k-points): 34 s on 32 vCPUs (AMD EPYC).", "r²SCAN+SOC single point with band energies (56 atoms, 2×2×2 k-mesh, with a search for the band edges over many further k-points): 35 s on 16 vCPUs (AMD EPYC).", "Together these used 27 vCPU-minutes.", "Of these, the runs added for a study of the band edges with spin–orbit coupling (methods run: r²SCAN+SOC) used 9.3 vCPU-minutes.", "A calculation may also rest on runs that weren't added for it."]}}